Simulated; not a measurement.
{"formula": "C14H20N6O8S2Zn", "space_group": "P-1", "property": "Bader charges", "method": {"name": "r²SCAN+rVV10, with Bader's analysis of the density", "program": "our DFT code", "known_error": "In our tests on over 100 crystals, our DFT code's and VASP's mean charges of an element differed by 0.01 e in the median, and by about 0.3 e at most, in perchlorates, where our DFT code's match a calculation with all the electrons."}, "notes": ["Sites are numbered by element in the order of the structure's list, and are given only where an element's atoms differ by 0.05 e or more.", "A Bader charge is not an oxidation state: in a salt it's usually smaller, and in an alloy it also counts how the atoms share the space.", "Our own script averages the atoms' charges, and gives any maximum of the density on a bond between two like atoms of a non-metal or metalloid to those atoms.", "The remaining notes are on the crystal's structure and ground state.", "In a crystal of molecules, the gap in r²SCAN+rVV10 was typically 35 to 45% narrower than by G₀W₀ in our tests."], "structure": {"cell": {"a": 6.86, "b": 7.83, "c": 9.516, "alpha": 92.02, "beta": 90.33, "gamma": 104.99}, "sites": [["Zn", "1a", 0, 0, 0], ["C", "2i", 0.0849, 0.3423, 0.8532], ["C", "2i", 0.109, 0.1116, 0.7035], ["C", "2i", 0.1429, 0.4644, 0.7503], ["C", "2i", 0.169, 0.2236, 0.594], ["C", "2i", 0.1872, 0.4046, 0.6175], ["C", "2i", 0.251, 0.5274, 0.5071], ["C", "2i", 0.3363, 0.6159, 0.2983], ["O", "2i", 0.1926, 0.1826, 0.1417], ["O", "2i", 0.2376, 0.8798, 0.9459], ["O", "2i", 0.2776, 0.4656, 0.3761], ["O", "2i", 0.5032, 0.9239, 0.7328], ["N", "2i", 0.0679, 0.1693, 0.8315], ["N", "2i", 0.2889, 0.6992, 0.5138], ["N", "2i", 0.3422, 0.7564, 0.3815], ["H", "2i", 0.0515, 0.3837, 0.9579], ["H", "2i", 0.0923, 0.9704, 0.6903], ["H", "2i", 0.1526, 0.6029, 0.7739], ["H", "2i", 0.2028, 0.1718, 0.4925], ["H", "2i", 0.251, 0.3079, 0.1241], ["H", "2i", 0.2953, 0.8153, 0.0142], ["H", "2i", 0.3029, 0.1431, 0.186], ["H", "2i", 0.34, 0.9157, 0.8729], ["H", "2i", 0.4235, 0.8449, 0.6589], ["H", "2i", 0.4398, 0.9617, 0.3128], ["S", "2i", 0.3919, 0.6001, 0.1278]], "relaxed_in": "r²SCAN+rVV10", "starting_structure": "a measured one from the Crystallography Open Database"}, "values": {"mean_charges_e": {"Zn": 1.41, "C": 0.43, "O": -1.23, "N": -0.97, "H": 0.41, "S": -0.02}, "charges_of_unlike_sites_e": {"C1": 0.56, "C2": 0.55, "C3": 0.01, "C4": 0.0, "C5": 0.02, "C6": 1.15, "C7": 0.73, "O1": -1.25, "O2": -1.26, "O3": -1.13, "O4": -1.27, "N1": -1.34, "N2": -0.8, "N3": -0.77, "H1": 0.09, "H2": 0.1, "H3": 0.11, "H4": 0.09, "H5": 0.6, "H6": 0.6, "H7": 0.64, "H8": 0.64, "H9": 0.62, "H10": 0.63}, "mean_basin_volumes_Å3": {"Zn": 8.9, "C": 9.0, "O": 17.3, "N": 14.0, "H": 3.7, "S": 29.2}}, "ground_state": {"method": "r²SCAN+rVV10", "program": "our DFT code", "energy_above_hull_meV_per_atom": 219, "magnetic_order": "none"}, "notes_on_the_results": {"notes": ["The remaining notes are on the crystal's structure and ground state.", "Its volume ends 6% smaller than in the measured structure from which it began. The calculation leaves out thermal and zero-point expansion."]}, "run_times": {"this_property": ["Our DFT code, r²SCAN+rVV10 single point with Bader charges (51 atoms, 80 k-points): 31 s on 16 vCPUs (AMD EPYC)."]}}